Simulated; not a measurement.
{"formula": "MnFe(PO4)2", "space_group": "Pmn2_1", "property": "Bader charges", "method": {"name": "r²SCAN+U (U = 1.7 eV on Mn and 2.5 eV on Fe), with Bader's analysis of the density", "program": "our DFT code", "known_error": "In our tests on over 100 crystals, our DFT code's and VASP's mean charges of an element differed by 0.01 e in the median, and by about 0.3 e at most, in perchlorates, where our DFT code's match a calculation with all the electrons."}, "notes": ["Sites are numbered by element in the order of the structure's list, and are given only where an element's atoms differ by 0.05 e or more.", "A Bader charge is not an oxidation state: in a salt it's usually smaller, and in an alloy it also counts how the atoms share the space.", "Our own script averages the atoms' charges, and gives any maximum of the density on a bond between two like atoms of a non-metal or metalloid to those atoms.", "The remaining notes are on the crystal's structure and ground state.", "In our tests on oxides, the gap in r²SCAN with a U missed measured ones by 0.5 eV on average, and was about as often too wide as too narrow.", "r²SCAN+U can choose the wrong magnetic order, or give one to a crystal that really has none."], "structure": {"cell": {"a": 5.898, "b": 9.765, "c": 4.81}, "sites": [["Mn", "2a", 0, 0.0354, 0], ["Fe", "2a", 0, 0.5249, 0.377], ["P", "2a", 0, 0.3446, 0.8255], ["P", "2a", 0, 0.8487, 0.5205], ["O", "2a", 0, 0.1914, 0.7655], ["O", "2a", 0, 0.3688, 0.136], ["O", "2a", 0, 0.6951, 0.5708], ["O", "2a", 0, 0.8735, 0.2061], ["O", "4b", 0.2021, 0.4189, 0.6777], ["O", "4b", 0.2035, 0.9185, 0.6665]], "relaxed_in": "r²SCAN+U (U = 1.7 eV on Mn and 2.5 eV on Fe)", "starting_structure": "a calculated one from the Alexandria database"}, "values": {"mean_charges_e": {"Mn": 1.94, "Fe": 2.03, "P": 3.88, "O": -1.47}, "charges_of_unlike_sites_e": {"O1": -1.45, "O2": -1.48, "O3": -1.47, "O4": -1.43, "O5": -1.47, "O6": -1.47}, "mean_basin_volumes_Å3": {"Mn": 8.4, "Fe": 8.0, "P": 2.7, "O": 14.6}}, "ground_state": {"method": "r²SCAN+U", "program": "our DFT code", "energy_above_hull_meV_per_atom": 11, "magnetic_order": "antiferromagnetic"}, "run_times": {"this_property": ["Our DFT code, r²SCAN+U single point with Bader charges (24 atoms, 144 k-points, spin-polarised): 73 s on 16 vCPUs (AMD EPYC)."]}}